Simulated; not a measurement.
{"formula": "Zr10CrSb4As", "space_group": "I422", "property": "magnetic moments under pressure", "method": {"name": "r²SCAN, from cells of slightly less and more volume with the shape and atoms relaxed, at 0 K", "program": "dft", "known_error": "In our tests of r²SCAN on three strongly magnetic metals, the net moment's fall with pressure was within 12% of the measured one in two of them, but three times too small in YFe₂, and in 29 crystals whose d ln m/d ln V was 1 or more, another meta-GGA found no magnetic order in half, and typically differed by a factor of two in the rest."}, "notes": ["The values leave out spin–orbit coupling.", "The remaining notes are on the crystal's structure and ground state.", "r²SCAN puts the magnetic metals Cr, Fe and Co too low in energy beside many of their compounds, so one that has been made can seem unstable, most of all where that element is among its competing phases.", "r²SCAN can give a metal moments that are too large, or that the real one lacks, and can choose the wrong order."], "structure": {"cell": {"a": 11.122, "c": 5.515}, "sites": [["Zr", "4c", 0, 0.5, 0], ["Zr", "16k", 0.0757, 0.2113, 0.7532], ["Cr", "2a", 0, 0, 0], ["Sb", "8j", 0.3367, 0.8367, 0.25], ["As", "2b", 0, 0, 0.5]], "relaxed_in": "r²SCAN", "starting_structure": "a calculated one, made by putting other elements into a structure from the Materials Project or the Crystallography Open Database and relaxing it with the learned potential PET-OMat"}, "values": {"log_moment_slope_with_log_volume": 1.7, "hydrostatic_bulk_modulus_GPa": 116}, "ground_state": {"method": "r²SCAN", "program": "dft", "energy_above_hull_meV_per_atom": 31, "magnetic_order": "antiferromagnetic"}, "notes_on_the_results": {"notes": ["With 2% less and more volume (steps of 0.02 in ln V), and the shape and atoms relaxed, in the same magnetic order, the pressure changes by +2.41 and −2.22 GPa, which is a bulk modulus of 116 GPa. Each 1% of volume changes a by 0.29% and c by 0.43%.", "The integral of the spin density's size, which is 0.32 μB per atom, changes by −3.46% when squeezed and by +3.34% when stretched, so d ln m/d ln V is 1.70."]}, "run_times": {"this_property": ["r²SCAN relaxation in a fixed cell, 5 runs (32 atoms, 160 k-points, spin-polarised): from 2.0 min to 3.9 min (both of those: 3 steps) on 16 vCPUs, summing to 15 min."]}}